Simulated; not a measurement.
{"formula": "K5LiGe2O7", "space_group": "P2_1/c", "property": "band gap", "method": {"name": "HSE06, without phonons or spin–orbit coupling, but for the values that name the coupling", "program": "dft", "known_error": "In our tests on crystals other than halides to which it gave 4 to 6 eV, HSE06 missed 14 measured band gaps by 0.4 eV on average, nearly always too narrow, and 28 edges of absorption by as much, either way."}, "notes": ["Coordinates of k are in the reciprocal axes of the conventional cell."], "values": {"band_gap_eV": 5.01, "gap_type": "indirect, but nearly direct", "valence_top_at": "zone-boundary point k = (0.5, 0, 0)", "conduction_bottom_at": "Γ", "least_direct_gap_eV": 5.02, "least_direct_gap_at": "Γ", "band_gap_with_spin_orbit_eV": 5.01}, "structure": {"cell": {"a": 6.235, "b": 15.818, "c": 10.569, "beta": 109.63}, "sites": [["K", "4e", 0.1989, 0.1649, 0.4118], ["K", "4e", 0.2411, 0.5571, 0.421], ["K", "4e", 0.2516, 0.5679, 0.0828], ["K", "4e", 0.2695, 0.1301, 0.7653], ["K", "4e", 0.2818, 0.1549, 0.1105], ["Li", "4e", 0.2042, 0.7207, 0.6043], ["Ge", "4e", 0.2351, 0.5541, 0.7446], ["Ge", "4e", 0.2709, 0.7342, 0.8881], ["O", "4e", 0.0246, 0.717, 0.9292], ["O", "4e", 0.0503, 0.6126, 0.6109], ["O", "4e", 0.0874, 0.008, 0.3247], ["O", "4e", 0.2352, 0.7022, 0.2484], ["O", "4e", 0.4001, 0.6332, 0.8686], ["O", "4e", 0.4362, 0.001, 0.1943], ["O", "4e", 0.4669, 0.7191, 0.5316]], "relaxed_in": "r²SCAN", "starting_structure": "a calculated one from the Materials Project"}, "ground_state": {"method": "r²SCAN", "program": "dft", "energy_above_hull_meV_per_atom": 0, "band_gap_eV": 3.96, "magnetic_order": "none"}, "notes_on_the_results": {"notes": ["Spin–orbit coupling doesn't change the gap in r²SCAN on this structure, and so is taken not to change HSE06's."]}, "run_times": {"this_property": ["HSE06 single point with band energies (60 atoms, 6 k-points, bands at 6 k-points): 71 s on 32 vCPUs (Intel Xeon).", "r²SCAN+SOC single point with band energies (60 atoms, 12 k-points, with a search for the band edges over many further k-points): 2.2 min on 16 vCPUs (Intel Xeon).", "Together these used 73 vCPU-minutes.", "Of these, the runs added for a study of the band edges with spin–orbit coupling (methods run: r²SCAN+SOC) used 35 vCPU-minutes.", "A calculation may also rest on runs that weren't added for it."]}}